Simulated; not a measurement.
{"formula": "Li2Ca3N6", "space_group": "Pmma", "property": "band gap", "method": {"name": "HSE06, without phonons or spin–orbit coupling", "program": "dft", "known_error": "In our tests HSE06 left no gap in two magnets that are measured to have one of about 1 eV or more."}, "notes": ["The calculation keeps the crystal's symmetry, so it could miss a gap that needs orbitals or charges to order, or atoms to pair."], "caution": "The crystal's structure or ground state is in some doubt; see the notes after the results.", "values": {"band_gap_eV": 0.0, "sizes_of_the_largest_moments_within_atomic_spheres_μB": {"N": 0.27}}, "structure": {"cell": {"a": 4.778, "b": 14.042, "c": 8.1}, "sites": [["Li", "4g", 0, 0.167, 0], ["Li", "4h", 0, 0.3326, 0.5], ["Ca", "2e", 0.25, 0, 0.1801], ["Ca", "2f", 0.25, 0.5, 0.6811], ["Ca", "4k", 0.25, 0.1615, 0.6615], ["Ca", "4k", 0.25, 0.3407, 0.1583], ["N", "4k", 0.25, 0.0463, 0.8928], ["N", "4k", 0.25, 0.1738, 0.2328], ["N", "4k", 0.25, 0.2188, 0.3726], ["N", "4k", 0.25, 0.2805, 0.8738], ["N", "4k", 0.25, 0.3276, 0.7339], ["N", "4k", 0.25, 0.4539, 0.3926]], "relaxed_in": "r²SCAN", "starting_structure": "a measured one from the Crystallography Open Database"}, "ground_state": {"method": "r²SCAN", "program": "dft", "energy_above_hull_meV_per_atom": 74, "band_gap_eV": 0.0, "magnetic_order": "ferrimagnetic", "kind_of_order_is_decided_in_this_method": false}, "notes_on_the_results": {"notes": ["Neither spin has a gap at the Fermi level in HSE06.", "The remaining notes are on the crystal's structure and ground state.", "The crystal's structure is within 0.1 Å of space group P6_3/mcm.", "The magnetic order is undecided, since the lowest states are too close to rank with confidence. DFT often gives a metal weak moments that the real one lacks, so this one's may not be real.", "In its magnetic order, a distortion shifts atoms by up to 0.02 Å, which is averaged out in the structure that is given."]}, "run_times": {"this_property": ["HSE06 single point with band energies (44 atoms, 30 k-points, bands at 10 k-points, spin-polarised): 37 min on 32 vCPUs (AMD EPYC)."]}}